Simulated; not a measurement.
{"formula": "GeTe", "space_group": "Cmcm", "property": "relaxed structure and formation energy", "method": {"name": "r²SCAN+rVV10", "program": "dft", "known_error": "On layered crystals in our tests, it missed measured formation enthalpies by 0.08 eV per atom and volumes by 1.9% on average. Its competing phases and elements may have used any of our builds. Put on one zero, their energies agreed within 0.13 meV per atom in nine of ten, but about one magnetic run in fifty ended in another state."}, "notes": ["A learned potential took the relaxation's first steps, and DFT finished it. No distortion of lower symmetry was looked for, except any that an order of spins or orbitals brings, so the crystal may be unstable against one.", "The values with spin–orbit coupling rest on a further run, with no atom moved. All the others leave it out.", "The hull is built from a list of measured and predicted phases of these elements, in the same method. Most of those were relaxed by a learned potential and then loosely by DFT, which in a few left the potential's cell as it was.", "The formation energy is relative to diamond Ge and trigonal Te."], "caution": "Some of these results are doubtful; see the notes after them.", "structure": {"cell": {"a": 4.216, "b": 12.279, "c": 4.269}, "sites": [["Ge", "4c", 0, 0.1479, 0.25], ["Te", "4c", 0, 0.3675, 0.25]], "relaxed_in": "r²SCAN+rVV10", "before_relaxation": {"source": "a calculated one from the Open Quantum Materials Database", "space_group": "Cmcm", "cell": {"a": 4.262, "b": 12.585, "c": 4.308}, "sites": [["Ge", "4c", 0, 0.1501, 0.25], ["Te", "4c", 0, 0.3674, 0.25]]}}, "values": {"formation_energy_eV_per_atom": 0.014, "energy_above_hull_meV_per_atom": 83, "cohesive_energy_eV_per_atom": 3.27, "band_gap_eV": 0.21, "gap_is_direct": false, "least_direct_gap_eV": 0.51, "density_g_per_cm3": 6.02, "volume_Å3_per_atom": 27.62, "magnetic_order": "none", "formation_energy_with_spin_orbit_eV_per_atom": 0.023, "band_gap_with_spin_orbit_eV": 0.14, "least_direct_gap_with_spin_orbit_eV": 0.47, "dimensions_of_bonding": 2, "is_polar": false, "nearest_neighbours_Å": {"Ge–Te": 2.7}, "neighbours": {"Ge": "5 Te (1 at 2.70 and 4 at 3.01 Å) [GeTe₅ square pyramid]", "Te": "5 Ge (1 at 2.70 and 4 at 3.01 Å)"}, "shortest_distances_of_other_pairs_Å": {"Ge–Ge": 3.91}, "lowest_mixture_of_other_formulas": [{"formula": "Ge2Te3", "space_group": "P-31m", "share_of_atoms": 0.833, "formation_energy_eV_per_atom": -0.035, "structure_is_from": "Alexandria"}, {"formula": "Ge", "share_of_atoms": 0.167}], "energy_above_that_mixture_meV_per_atom": 44}, "measured": ["Measured on GeTe (R3m): cohesive energy 589 kJ/mol, or 3.05 eV per atom (heats of formation).", "Measured on GeTe (R3m): cohesive energy 589 kJ/mol (heats of formation).", "Measured on GeTe (rhombohedral, low-temperature, R3m): density 6.2 g/cm³ (experimental density).", "Measured on GeTe (R3m): density 6.17 g/cm³ (single crystal, 298 K).", "Measured on GeTe (R3m): density 6.19 g/cm³ (298 K).", "Measured on GeTe (R3m): formation enthalpy -7.8 kcal/mol, or -0.169 eV/atom (298 K).", "Measured on GeTe (R3m): formation enthalpy -49.5 kJ/mol (powder, 298 K).", "Measured on GeTe (R3m): formation enthalpy -7.8 kcal/mol (298 K).", "Measured on GeTe (R3m): optical gap 0.8 eV (crystalline, approximate absorption edge, probably Burstein-shifted above the true gap).", "Measured on GeTe (amorphous): optical gap 0.7 eV (298 K, Tauc extrapolation, optical absorption).", "Measured on GeTe (Fm-3m): volume 27.27 Å³/atom (diffraction).", "Measured on GeTe (Fm-3m): volume 27.16 Å³/atom (diffraction).", "Measured on GeTe (Fm-3m): volume 26.81 Å³/atom (diffraction)."], "notes_on_the_results": {"notes": ["With a gap as narrow as this crystal's, r²SCAN+rVV10 can put the wrong valley lowest, as it does in Ge.", "In a separate calculation of its elastic constants at 0 K, a strain lowered the structure's energy, so it came out mechanically unstable. These values are for it undistorted.", "Through its 5 Te, Ge shares edges with 8 Ge, and corners with 4 Ge (Ge–Te–Ge 173°).", "The strongest bonds, judged by their lengths, form layers, and the shortest contact between those is Te–Te at 3.89 Å.", "The crystal lies 83 meV per atom above another structure of this formula, one from Alexandria in space group R-3m. That structure has a formation energy of −0.069 eV per atom and 28.5 Å³ per atom, and is listed with 4 atoms in its primitive cell. On its own mesh of k-points, that structure's gap is zero in r²SCAN+rVV10.", "Another structure of this formula, one from the Materials Project in space group R3m, lies 58 meV per atom below the crystal.", "No moments survive from a start with parallel spins.", "The band gap is indirect, from a point near k = (0.38, 0.18, 0) to a point near k = (0.43, 1, 0). At their nearest, the two edges' k-points lie 0.29 Å⁻¹ apart. The least direct gap lies at a point near k = (0, 0, 0.43). Here k is in the reciprocal axes of the conventional cell.", "In r²SCAN+rVV10, a gap as narrow as this crystal's is often half the real one, or less."]}, "run_times": {"relaxation_and_ground_state": ["The learned potential PET-MAD, first guess at the structure, which DFT may not use (4 atoms): 12 s on 4 vCPUs (AMD EPYC).", "r²SCAN+rVV10 single point, 4 runs (4 atoms): from 5 s (120 k-points, light settings) to 8 s (120 k-points, spin-polarised, light settings) on 4 vCPUs (AMD EPYC), summing to 26 s.", "r²SCAN+rVV10 relaxation, 2 runs (4 atoms, 7 steps): 15 s (200 k-points) and 15 s (324 k-points) on 4 vCPUs (AMD EPYC).", "r²SCAN+rVV10 single point with band energies, 6 runs (4 atoms, 216 k-points): from 7 s (bands at 20 k-points) to 11 s (bands at 68 k-points) on 4 vCPUs (AMD EPYC), summing to 53 s.", "r²SCAN+rVV10+SOC single point with band energies (4 atoms, 120 k-points, bands at 15 k-points): 10 s on 4 vCPUs (AMD EPYC).", "Together these used 8.7 vCPU-minutes."]}}